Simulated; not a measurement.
{"formula": "NaFe(SeO3)2", "space_group": "Pnma", "property": "Bader charges", "method": {"name": "r²SCAN+U (U = 2.5 eV on Fe), with Bader's analysis of the density", "program": "our DFT code", "known_error": "In our tests on over 100 crystals, our DFT code's and VASP's mean charges of an element differed by 0.01 e in the median, and by about 0.3 e at most, in perchlorates, where our DFT code's match a calculation with all the electrons."}, "notes": ["A Bader charge is not an oxidation state: in a salt it's usually smaller, and in an alloy it also counts how the atoms share the space.", "Our own script averages the atoms' charges, and gives any maximum of the density on a bond between two like atoms of a non-metal or metalloid to those atoms.", "The remaining notes are on the crystal's structure and ground state.", "In our tests on oxides, the gap in r²SCAN with a U missed measured ones by 0.5 eV on average, and was about as often too wide as too narrow.", "r²SCAN+U can choose the wrong magnetic order, or give one to a crystal that really has none."], "values": {"mean_charges_e": {"Na": 0.91, "Fe": 2.01, "Se": 2.08, "O": -1.18}, "mean_basin_volumes_Å3": {"Na": 9.4, "Fe": 7.6, "Se": 14.9, "O": 14.5}}, "structure": {"cell": {"a": 12.56, "b": 5.383, "c": 7.939}, "sites": [["Na", "4c", 0.1104, 0.25, 0.0129], ["Fe", "4c", 0.3994, 0.25, 0.201], ["Se", "4c", 0.2075, 0.25, 0.4927], ["Se", "4c", 0.4315, 0.25, 0.7883], ["O", "4c", 0.3386, 0.25, 0.4374], ["O", "4c", 0.4795, 0.25, 0.9878], ["O", "8d", -0.0005, 0.0086, 0.8002], ["O", "8d", 0.2111, 0.0022, 0.6268]], "relaxed_in": "r²SCAN+U (U = 2.5 eV on Fe)", "starting_structure": "a calculated one from the Materials Project"}, "ground_state": {"method": "r²SCAN+U", "program": "our DFT code", "energy_above_hull_meV_per_atom": 0, "magnetic_order": "antiferromagnetic"}, "run_times": {"this_property": ["Our DFT code, r²SCAN+U single point with Bader charges (40 atoms, 105 k-points, spin-polarised): 93 s on 16 vCPUs (AMD EPYC)."]}}